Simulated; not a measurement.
{"formula": "RbYS4", "space_group": "P4/nbm", "property": "orbital make-up of the electronic states", "method": {"name": "r²SCAN, with Löwdin's projections of the states", "program": "our DFT code", "known_error": "In our tests on 61 crystals, our DFT code and VASP agreed within 0.05 eV on a centre and 1 point on a share nine times in ten, but another choice of orbitals often changes a share by 10 to 60% of itself, and typically moves a centre by 0.1 eV, or by 0.3 for an early metal's d and 0.7 for a metal's p."}, "notes": ["Our DFT code projects the states on free atoms' orbitals, made orthogonal by Löwdin's method, and our own script averages over energy, so counts and shares are approximate.", "A shell's centre is the mean energy of the middle 80% of its filled states, over all its element's atoms, and its marks are the means around their 10% and 90% points. Its count includes its share of the bonds, so a formally empty shell has one too.", "Energies are from the valence-band top, and states are counted down to −17 eV. A shell may have gaps between its marks, so its centre is a mean and needn't be a level. Weight in a distant band can pull a mark far out, and the centre too.", "The shares of the highest filled and the lowest empty state are means over any states that are degenerate with them. Those within 0.3 eV can differ, since a flatter band nearby can outweigh that state.", "The rest of the states lies in shells that aren't named, such as most elements' outer s, or in no orbital, as between the atoms. Most metals' empty p shells aren't projected on, so their neighbours' counts and shares take in part of that weight.", "The d shell of Y is wide enough to take in part of the neighbours' states, so its weight in the filled states can be too high.", "These states are calculated without spin–orbit coupling, which would split Rb 4p.", "The remaining notes are on the crystal's structure and ground state.", "The gap in r²SCAN is typically 20 to 30% too narrow, by our tests."], "structure": {"origin_choice": 2, "cell": {"a": 5.955, "c": 8.25}, "sites": [["Rb", "2a", 0.25, 0.25, 0], ["Y", "2b", 0.25, 0.25, 0.5], ["S", "8m", 0.125, 0.875, 0.3035]], "relaxed_in": "r²SCAN", "starting_structure": "a calculated one, made by putting other elements into a structure from the Materials Project or the Crystallography Open Database and relaxing it with the learned potential PET-OMat"}, "values": {"filled_shells": {"Rb 4p": {"electrons_per_atom": 6.0, "centre_eV": -11.47, "lower_mark_eV": -11.9, "upper_mark_eV": -11.1}, "Y 4d": {"electrons_per_atom": 1.8, "centre_eV": null, "lower_mark_eV": null, "upper_mark_eV": -1.3}, "S 3p": {"electrons_per_atom": 4.5, "centre_eV": -3.45, "lower_mark_eV": -6.7, "upper_mark_eV": -1.3}}, "shares_within_0.3_eV_of_the_valence_band_top_percent": {"S 3p": 91, "Y 4d": 7, "the rest": 1}, "shares_within_0.3_eV_of_the_conduction_band_bottom_percent": {"S 3p": 49, "Y 4d": 30, "the rest": 22}, "shares_of_the_highest_filled_state_percent": {"S 3p": 94, "Y 4d": 5, "the rest": 1}, "shares_of_the_lowest_empty_state_percent": {"S 3p": 44, "Y 4d": 32, "the rest": 24}}, "ground_state": {"method": "r²SCAN", "program": "our DFT code", "energy_above_hull_meV_per_atom": 12, "magnetic_order": "none"}, "notes_on_the_results": {"notes": ["Part of Y 4d lies far down, among the s bands, which pull its lower mark down to −12.8 eV, and can pull its centre too, which comes out at −4.13 eV, so neither is given as a value.", "The highest energy at which Rb 4p holds most of the states is −11.02 eV, with no empty range between that and the next filled states."]}, "run_times": {"this_property": ["Our DFT code, r²SCAN single point with density of states (12 atoms, 75 k-points, 700-point k-mesh for the density of states): 14 s on 16 vCPUs (Intel Xeon)."]}}